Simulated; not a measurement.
{"series": "Rh(cod)* + O* → Rh* + cyclo[CH(O)CH2CH2CHCHCH2CH2CH]* (cod is 1,5-cyclooctadiene, C8H12), on the clean faces of conductors", "what_changes": "the face", "about": "These values are gathered from the members' own records, and the series may have further members that aren't given here. A pair of members is compared in the methods that have both. The methods disagree on it if two put it in opposite orders, each by more than any stated margin, and it's otherwise too close to tell if one is within that margin. Signs are counted likewise. A percentage is null where the mean size is within the margin. Agreement between methods doesn't show that they're right.", "quantities": [{"quantity": "the reaction's energy, in eV", "methods_and_checks": ["Plane-wave PAW DFT. rev-vdW-DF2 made the structures and vibrations, from starts that learned potentials proposed, and r²SCAN+rVV10, optB88-vdW and RPBE are single points on those structures. optB88-vdW is close kin to rev-vdW-DF2, so their agreement shows little, and RPBE has no dispersion, so it binds large fragments too weakly. A star marks what is adsorbed. Each fragment is alone in its cell on a clean face, where a film that grows is crowded and rough. Energies are electronic, with no zero-point energy unless they say so. Against 9 binding energies of H, O and small molecules on Ru, Rh and Ir, derived from measurements, the mean absolute error was 0.33 eV (29% of the mean size) in rev-vdW-DF2, 0.49 (43%) in r²SCAN+rVV10, 0.33 (29%) in optB88-vdW and 0.29 (25%) in RPBE. In rev-vdW-DF2, all of them were too strong. RPBE's error is mostly that of NH₃ and two alkanes, which it binds too weakly or not at all. In rev-vdW-DF2, 7 differences between them of over 0.2 eV (0.61 on average) were 25% off, and 100% had the right sign. So rev-vdW-DF2 missed our pass mark (0.2 eV and 25%, with differences under 50% off and 85% right in sign). Trends between faces are barely tested. No measured case had a halogen, a precursor or a large ligand, or was on Mo or a compound. In all 26 whole reactions that were checked against tabulated enthalpies (of metal halides, carbonyls and RuO₄), all four methods put the way from the gaseous precursor to the film too far uphill, by a mean 1.6 to 1.9 eV a molecule (47% to 57% of the mean size). Their spread doesn't show this error, and how it's shared among the steps is unknown."], "members": [{"member": "Rh(100)", "rev-vdW-DF2": 0.72, "r²SCAN+rVV10": 0.55, "optB88-vdW": 0.84, "RPBE": 1.46}, {"member": "Rh(111)", "rev-vdW-DF2": 1.52, "r²SCAN+rVV10": 1.44, "optB88-vdW": 1.55, "RPBE": 2.21}, {"member": "Rh(211)", "rev-vdW-DF2": 0.94, "r²SCAN+rVV10": 0.92, "optB88-vdW": 1.01, "RPBE": 1.2}], "agreement": {"margin": 0.05, "all methods but RPBE": {"on_each_member's_sign": {"agree": 3, "disagree": 0}, "on_each_pair's_order": {"agree": 3, "disagree": 0}}, "all methods": {"on_each_member's_sign": {"agree": 3, "disagree": 0}, "on_each_pair's_order": {"agree": 2, "disagree": 1}}, "r²SCAN+rVV10 against rev-vdW-DF2": {"on_each_member's_sign": {"agree": 3, "disagree": 0}, "on_each_pair's_order": {"agree": 3, "disagree": 0}, "mean_difference": -0.09, "mean_absolute_difference_as_percent_of_the_mean_size": 8.5, "mean_absolute_difference_in_changes_between_members_as_percent_of_their_mean_size": 18.8}, "optB88-vdW against rev-vdW-DF2": {"on_each_member's_sign": {"agree": 3, "disagree": 0}, "on_each_pair's_order": {"agree": 3, "disagree": 0}, "mean_difference": 0.0733, "mean_absolute_difference_as_percent_of_the_mean_size": 6.9, "mean_absolute_difference_in_changes_between_members_as_percent_of_their_mean_size": 11.2}, "RPBE against rev-vdW-DF2": {"on_each_member's_sign": {"agree": 3, "disagree": 0}, "on_each_pair's_order": {"agree": 2, "disagree": 1}, "mean_difference": 0.563, "mean_absolute_difference_as_percent_of_the_mean_size": 53.1, "mean_absolute_difference_in_changes_between_members_as_percent_of_their_mean_size": 60.0}}}, {"quantity": "the barrier, as the rise from the reactants to the highest of them, the top and the products, in eV", "methods_and_checks": ["Plane-wave PAW DFT. rev-vdW-DF2 made the structures and vibrations, from starts that learned potentials proposed, and r²SCAN+rVV10, optB88-vdW and RPBE are single points on those structures. optB88-vdW is close kin to rev-vdW-DF2, so their agreement shows little, and RPBE has no dispersion, so it binds large fragments too weakly. A star marks what is adsorbed. Each fragment is alone in its cell on a clean face, where a film that grows is crowded and rough. Energies are electronic, with no zero-point energy unless they say so. Against 15 barriers of small molecules on Ru, Rh, Ir and NiAl, derived from measurements (three are those of functionals that match molecular beams, one of them RPBE), the mean absolute error was 0.41 eV (46% of the mean size) in rev-vdW-DF2, 0.50 (55%) in r²SCAN+rVV10, 0.35 (39%) in optB88-vdW and 0.16 (18%) in RPBE. On average rev-vdW-DF2 put the 7 from the gas 0.56 eV (77%) too low, the 5 splittings on the surface 0.29 eV (31%) too low and the 3 recombinations 0.28 eV (22%) too high. In rev-vdW-DF2, 29 differences between them of over 0.2 eV (0.87 on average) were 58% off, and 86% had the right sign. So rev-vdW-DF2 missed our pass mark (0.2 eV and 25%, with differences under 50% off and 85% right in sign). RPBE met it. Trends between faces are barely tested. No measured case had a halogen, a precursor or a large ligand, or was on Mo or a silicide. In all 26 whole reactions that were checked against tabulated enthalpies (of metal halides, carbonyls and RuO₄), all four methods put the way from the gaseous precursor to the film too far uphill, by a mean 1.6 to 1.9 eV a molecule (47% to 57% of the mean size). Their spread doesn't show this error, and how it's shared among the steps is unknown."], "members": [{"member": "Rh(100)", "rev-vdW-DF2": 1.99, "r²SCAN+rVV10": 1.97, "optB88-vdW": 1.98, "RPBE": 2.56}, {"member": "Rh(111)", "note": "On the lowest proposed path DFT couldn't converge this step's saddle, so the barrier is only an estimate, which may be too high or too low. ", "rev-vdW-DF2": 2.49, "r²SCAN+rVV10": 2.51, "optB88-vdW": 2.49, "RPBE": 3.21}, {"member": "Rh(211)", "note": "On a rigid slab the saddle has no imaginary mode, so its lowest one is left out of the rates. ", "r²SCAN+rVV10": 2.67, "optB88-vdW": 2.67, "RPBE": 2.97}]}]}